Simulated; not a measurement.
{"formula": "LaScGe", "space_group": "I4/mmm", "property": "vacancy", "of": {"defect": "La vacancy", "ends_as": "Sc on La's site beside a vacancy of Sc", "charge": 0}, "method": {"name": "r²SCAN supercell, relaxed in a fixed cell", "program": "dft", "known_error": "In 25 pure metals the vacancy's energy was 0.3 eV from the measured one on average and up to 1.1 eV off; no alloy or metallic compound was checked, and of magnetic compounds only two oxides, whose O vacancies were 0.3 and 0.9 eV too high."}, "notes": ["It is in a ferromagnetic supercell of 54 atoms that repeats every 12.4 Å.", "In the compound the chemical potential of La is at most its element's, and wherever it is lower, the vacancy costs less by as much.", "The remaining notes are on the crystal's structure and ground state.", "r²SCAN can give a metal moments that are too large, or that the real one lacks, and can choose the wrong order."], "structure": {"cell": {"a": 4.371, "c": 16.376}, "sites": [["La", "4e", 0, 0, 0.1771], ["Sc", "4c", 0, 0.5, 0], ["Ge", "4e", 0, 0, 0.382]], "relaxed_in": "r²SCAN", "starting_structure": "a calculated one from the Materials Project"}, "values": {"formation_energy_with_its_atom_put_in_its_element_eV": 2.22, "the_same_with_no_atom_moved_eV": 3.3, "element_as": "double hcp La (space group P6_3/mmc)", "change_of_net_moment_muB": -3.1}, "ground_state": {"method": "r²SCAN", "program": "dft", "energy_above_hull_meV_per_atom": 0, "magnetic_order": "ferromagnetic"}, "notes_on_the_results": {"notes": ["Relaxing moves the nearest atoms: 5 Ge by 0.03 to 0.13 Å inwards; 4 Sc by 0.06 to 3.48 Å inwards. One Sc atom moves into the empty site and leaves its own, so the defect is an antisite beside a vacancy of Sc. The distances that shorten by 0.4 Å or more, to under 3.6 Å, are 1 Sc–Sc from 4.37 to 3.50 Å, 2 Ge–Sc from 5.26 to 3.10 Å and 1 Ge–Sc from 6.63 to 3.46 Å.", "A learned potential (PET-OMat) gave DFT its first guess, and found no other low minimum by pushing the atoms around this vacancy. The potential also relaxed nearby atoms of other elements into the empty site. Only its lowest result was a further starting structure for DFT, with one Sc moved in from 3.6 Å away. That led to the lowest form. A form with the site still empty could persist behind a barrier, which wasn't calculated. Such a search can miss a still lower form. Also relaxed: the same site from its first guess, 0.86 eV higher (its largest move is Sc's 0.14 Å)."]}, "run_times": {"this_property": ["The learned potential PET-OMat, relaxations of a supercell with a vacancy (53 atoms, 1 defect position): 40 s on 16 vCPUs (AMD EPYC).", "r²SCAN relaxation in a fixed cell (53 atoms, 16 k-points, spin-polarised, 4 steps): 2.5 min on 16 vCPUs (AMD EPYC).", "r²SCAN single point, 3 runs (spin-polarised): from 13 s (6 atoms, 1,125 k-points) to 5.9 min (53 atoms, 5×5×5 k-mesh) on 16 vCPUs (AMD EPYC), summing to 7.7 min.", "r²SCAN single point (6 atoms, 144 k-points, spin-polarised): 11 s on 4 vCPUs (AMD EPYC).", "r²SCAN relaxation in a fixed cell, 2 runs (16 k-points, spin-polarised): 5.8 min (54 atoms, 5 steps) and 10 min (53 atoms, 4 steps) on 16 vCPUs (Intel Xeon).", "r²SCAN single point (53 atoms, 5×5×5 k-mesh, spin-polarised): 32 min on 32 vCPUs (Intel Xeon).", "r²SCAN single point, 2 runs (53 atoms, 16 k-points, spin-polarised): 2.1 to 3.0 min each on 16 vCPUs (Intel Xeon).", "Together these used 26 vCPU-hours.", "Its runs, timed or not, include those on the perfect crystal, but not any shared ones behind its element's energy.", "Besides those, the learned potential PET-OMat, relaxations with an atom of another element moved into the empty site: 6 min on 16 vCPUs (AMD EPYC), for 64 vacancies at once."]}}